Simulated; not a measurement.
{"material": "Fm-3m DyH₂(111) on Pmmn RuB₂(100)", "family": "joints between two conductors", "design": {"substrate": "RuB2", "film": "DyH2", "fit": 1}, "method": "One abrupt interface between two stoichiometric slabs in vacuum, at 0 K, with the film strained to the substrate. Indices are on the axes of each space group's standard setting. Each crystal was relaxed beforehand in r²SCAN+rVV10 in VASP. The learned potential PET-MAD ranked its faces and endings, and with D3 chose the arrangement, and but for magnetic metals and some other magnets set the film's thinning and inner displacements and each slab's far face, which DFT holds as they are. r²SCAN+rVV10 in our DFT code (PAW, 480 eV, dipole correction) relaxed up to 6 Å on each side of the interface, and the same atoms of each slab alone, for up to three pairs of endings. The values are those of the pair with the highest work of separation less the cost of its two cuts, which is the potential's less what the bare slabs gain in DFT.", "check_against_measurements": {"summary": "The works were compared with published values for 30 pairs. The 6 pairs of solid elements, whose values rest on estimated surface energies, were 0.27 J/m² off (root mean square), but the 24 of a metal on a carbide, nitride or boride, mostly measured as liquid drops and then raised by 28% (the median by which the solid metals' calculated surface energies exceed their liquids' measured surface tensions), were 1.3 J/m² too high on average, and their differences hardly beat predicting none (1.15 against 1.26 J/m²). The work functions of 41 faces, nearly all of elements, were 0.31 eV off, and 0.11 eV too low on average. Works between other compounds, and the distance, are unchecked. About a fifth of the library was added after this comparison: most of its magnets, ordered alloys and semimetals, every crystal of over 24 atoms, and those with Pr, Nd or a noble gas.", "properties": {"work of separation": {"bar": "missed, with an error in a change of 1.18 J/m², against a bar of 0.45 and 1.44 for predicting no change", "least_change_taken_as_resolved": "1.45 J/m²"}, "contact potential": {"bar": "missed, with an error in a change of 0.41 eV, against a bar of 0.30 and 0.82 for predicting no change", "least_change_taken_as_resolved": "0.45 eV"}}}, "known_limit": "Where our DFT code holds a lanthanide's 4f shell in the core, it uses pslibrary's PAW files with an added f projector. That projector was set by agreement with VASP, so a repeat in VASP isn't wholly independent.", "warnings": ["The 4f electrons of Dy are held in the core, as for a trivalent atom, by pslibrary's PAW files with an added f projector that was set by agreement with VASP.", "Nothing tests how far the two crystals would react in time, or whether this interface could be grown. Other faces, endings or oxygen contents can give very different values."], "caution": "Some of these results are doubtful; see the notes after them.", "substrate": {"formula": "RuB2", "space_group": "Pmmn", "lattice_lengths_A": [2.861, 4.645, 4.038], "face": "(100)", "cells_in_the_ending": 1, "outer_planes_before_relaxing": "RuB₂, RuB₂ at 1.4 Å, RuB₂ at 2.9 Å", "on_the_relaxed_bare_face": "each element's outermost atom lies at a depth of 0.0 Å for B and 0.1 Å for Ru", "bare_work_function_eV": 5.12}, "film": {"formula": "DyH2", "space_group": "Fm-3m", "lattice_lengths_A": [5.168, 5.168, 5.168], "face": "(111)", "cells_in_the_ending": 1, "outer_planes_before_relaxing": "H, Dy at 0.7 Å, H at 1.5 Å, H at 3.0 Å", "on_the_relaxed_bare_face": "each element's outermost atom lies at a depth of 0.0 Å for H and 1.0 Å for Dy", "note": "The lattice lengths are the unstrained crystal's, and the bare levels the strained film's.", "bare_work_function_eV": 3.13}, "fit": "7 cells of DyH₂(111) on 4 of RuB₂(100), with [12-3] along [010], in 75.0 Å² and 180 atoms; the film is strained by −3.6% and −3.9% in the plane and +1.5% along its normal", "values": {"work_of_separation_J_per_m2": 2.66, "shortest_distance_across_A": 1.3, "contact_potential_eV": -1.99}, "standard_errors": {}, "definitions": {"work_of_separation_J_per_m2": "The energy to part the interface into two relaxed slabs, with the film still strained.", "shortest_distance_across_A": "The shortest distance between an atom of the substrate and one of the film.", "contact_potential_eV": "The film's work function less the substrate's, on the bare faces that join."}, "search": ["the learned potential PET-MAD, with D3's dispersion, relaxed 32 placings, and has a work of separation of 2.73 J/m² for this one", "RuB₂ ends, before relaxing and in one cell of its face, in RuB₂, RuB₂ at 1.4 Å, RuB₂ at 2.9 Å", "DyH₂ ends, before relaxing and in one cell of its face, in H, Dy at 0.7 Å, H at 1.5 Å, H at 3.0 Å", "the potential has no spin, and was given Y in place of Dy"], "other_endings": [], "bonding": "shortest distance across 1.30 Å (H–B, the film's atom first); contacts within 1.17 times their covalent radii and 0.7 Å of both atoms' shortest: H–B 2.7 per nm² at 1.30–1.34 Å, H–Ru 1.3 per nm² at 1.78 Å, Dy–B 13.3 per nm² at 2.57–3.22 Å, Dy–Ru 10.7 per nm² at 2.83–3.27 Å", "structure": {"cell_A": [[0.0, 9.29, 0.0], [-8.075, -4.645, 0.0], [0.0, 0.0, 35.84]], "symbols": "Ru B B Ru B B Ru B B Ru B B Ru B B Ru B B Ru B B Ru B B Ru B B Ru B B Ru B B Ru B B Ru B B Ru B B Ru B B Ru B B Ru B B Ru B B Ru B B Ru B B Ru B B Ru B B Ru B B Ru B B Ru B B Ru B B Ru B B Ru B B Ru B B Ru B B Ru B B Ru B B H Dy H H Dy H H Dy H H Dy H H Dy H H Dy H H Dy H H Dy H H Dy H H Dy H H Dy H H Dy H H Dy H H Dy H H Dy H H Dy H H Dy H H Dy H H Dy H H Dy H H Dy H H Dy H H Dy H H Dy H H Dy H H Dy H H Dy H H Dy H", "substrate_atoms": 96, "positions_from_the_learned_potential_A": [[-0.58, 0.0, 6.83], [-2.55, 3.81, 6.77], [-2.55, 0.85, 6.77], [-3.38, 2.33, 8.02], [-1.42, 3.22, 8.06], [-1.42, 1.43, 8.06], [-0.59, 0.0, 9.58], [-2.54, 3.74, 9.52], [-2.54, 0.91, 9.51], [-3.42, 2.32, 10.94], [-1.46, 3.24, 10.95], [-1.46, 1.41, 10.95], [-0.63, -0.0, 12.42], [-2.58, 3.74, 12.37], [-2.58, 0.91, 12.37], [-3.46, 2.32, 13.71], [-1.51, 3.23, 13.82], [-1.52, 1.41, 13.84], [-0.71, 0.01, 15.35], [-2.67, 3.75, 15.22], [-2.66, 0.89, 15.25], [-3.57, 2.32, 16.45], [-1.62, 3.1, 16.5], [-1.64, 1.33, 16.78], [-0.58, 4.65, 6.83], [-2.55, -0.84, 6.77], [-2.55, 5.49, 6.77], [-3.38, 6.97, 8.02], [-1.42, 7.87, 8.06], [-1.42, 6.07, 8.06], [-0.59, 4.65, 9.58], [-2.54, -0.91, 9.52], [-2.54, 5.55, 9.51], [-3.42, 6.97, 10.94], [-1.46, 7.88, 10.95], [-1.46, 6.05, 10.95], [-0.62, 4.65, 12.41], [-2.58, -0.92, 12.39], [-2.58, 5.56, 12.38], [-3.46, 6.96, 13.76], [-1.51, 7.87, 13.84], [-1.51, 6.05, 13.84], [-0.7, 4.63, 15.35], [-2.67, -0.93, 15.27], [-2.64, 5.56, 15.29], [-3.59, 6.95, 16.57], [-1.58, 7.77, 16.59], [-1.54, 6.04, 16.73], [-4.62, 4.65, 6.83], [-6.59, -0.84, 6.77], [-6.59, 5.49, 6.77], [-7.42, -2.32, 8.02], [-5.46, -1.42, 8.06], [-5.46, 6.07, 8.06], [-4.63, 4.65, 9.58], [-6.58, -0.91, 9.52], [-6.58, -3.74, 9.51], [-7.46, -2.32, 10.94], [-5.5, -1.41, 10.95], [-5.5, 6.05, 10.95], [-4.66, 4.65, 12.41], [-6.62, -0.92, 12.39], [-6.62, -3.73, 12.38], [-7.51, -2.32, 13.78], [-5.55, -1.41, 13.85], [-5.55, 6.07, 13.83], [-4.75, 4.66, 15.33], [-6.68, -0.92, 15.3], [-6.73, -3.73, 15.27], [-7.63, -2.28, 16.61], [-5.6, -1.38, 16.77], [-5.6, -3.14, 16.53], [-4.62, 0.0, 6.83], [-6.59, 3.81, 6.77], [-6.59, 0.85, 6.77], [-7.42, 2.33, 8.02], [-5.46, 3.22, 8.06], [-5.46, 1.43, 8.06], [-4.63, 0.0, 9.58], [-6.58, 3.74, 9.52], [-6.58, 0.91, 9.51], [-7.46, 2.32, 10.94], [-5.5, 3.24, 10.95], [-5.5, 1.41, 10.95], [-4.66, -0.0, 12.43], [-6.62, 3.74, 12.37], [-6.62, 0.91, 12.38], [-7.5, 2.32, 13.72], [-5.54, 3.23, 13.81], [-5.55, 1.41, 13.85], [-4.74, -0.0, 15.35], [-6.72, 3.76, 15.2], [-6.68, 0.91, 15.28], [-7.6, 2.35, 16.47], [-5.63, 3.11, 16.42], [-5.6, 1.43, 16.81], [-1.16, 4.66, 29.07], [-2.71, 5.98, 28.08], [-3.1, 3.99, 27.32], [-2.71, 5.98, 25.89], [-3.09, 3.99, 25.05], [-1.17, 4.65, 24.25], [-3.08, 3.98, 22.83], [-1.14, 4.64, 22.06], [-2.69, 5.95, 21.32], [-1.16, 4.57, 19.83], [-2.67, 6.05, 19.12], [-3.08, 4.05, 19.0], [-3.47, 2.01, 29.07], [-5.01, 3.33, 28.08], [-5.4, 1.34, 27.32], [-5.02, 3.33, 25.89], [-5.4, 1.33, 25.05], [-3.48, 2.0, 24.25], [-5.43, 1.34, 22.79], [-3.5, 1.99, 22.03], [-5.01, 3.32, 21.19], [-3.56, 1.84, 19.78], [-4.98, 3.35, 18.88], [-5.57, 1.19, 18.1], [-0.01, 1.35, 29.07], [-1.55, 2.67, 28.08], [-1.94, 0.67, 27.32], [-1.55, 2.67, 25.89], [-1.94, 0.67, 25.05], [-0.02, 1.33, 24.25], [-1.94, 0.66, 22.81], [-0.02, 1.32, 22.03], [-1.58, 2.66, 21.28], [-0.01, 1.31, 19.82], [-1.64, 2.63, 19.08], [-1.81, 0.77, 17.98], [-5.78, -0.64, 29.07], [-7.32, 0.68, 28.08], [-7.71, -1.32, 27.32], [-7.32, 0.68, 25.89], [-7.71, -1.32, 25.05], [-5.79, -0.66, 24.25], [-7.68, -1.33, 22.82], [-5.77, -0.64, 21.97], [-7.33, 0.65, 21.15], [-5.83, -0.46, 19.71], [-7.49, 0.57, 18.7], [-7.75, -1.63, 18.25], [-2.32, -1.31, 29.07], [-3.86, 0.01, 28.08], [-4.25, -1.98, 27.32], [-3.86, 0.01, 25.89], [-4.25, -1.98, 25.05], [-2.33, -1.32, 24.25], [-4.23, -1.97, 22.8], [-2.34, -1.28, 21.95], [-3.87, 0.06, 21.21], [-2.26, -1.0, 19.68], [-3.9, -0.04, 18.55], [-4.18, -1.83, 20.07], [-6.93, 2.67, 29.07], [-0.4, 8.64, 28.08], [-0.79, 6.65, 27.32], [-0.4, 8.64, 25.89], [-0.79, 6.64, 25.05], [-6.94, 2.66, 24.25], [-0.8, 6.67, 22.78], [-6.96, 2.65, 21.96], [-0.38, 8.65, 21.14], [-6.82, 2.56, 19.72], [-0.29, 8.65, 18.78], [-0.72, 6.69, 19.76], [-4.62, 5.33, 29.07], [-6.17, -2.64, 28.08], [-6.56, 4.65, 27.32], [-6.17, -2.64, 25.89], [-6.55, 4.65, 25.05], [-4.63, 5.31, 24.25], [-6.56, 4.62, 22.81], [-4.63, 5.29, 22.08], [-6.17, -2.67, 21.29], [-4.61, 5.26, 19.87], [-6.03, -2.6, 19.1], [-6.47, 4.73, 18.66]], "relaxed_positions_A": [[-0.58, 0.0, 6.83], [-2.55, 3.81, 6.77], [-2.55, 0.85, 6.77], [-3.38, 2.33, 8.02], [-1.42, 3.22, 8.06], [-1.42, 1.43, 8.06], [-0.59, 0.0, 9.58], [-2.54, 3.74, 9.52], [-2.54, 0.91, 9.51], [-3.42, 2.32, 10.94], [-1.46, 3.24, 10.95], [-1.46, 1.41, 10.95], [-0.62, -0.0, 12.42], [-2.58, 3.73, 12.38], [-2.58, 0.91, 12.38], [-3.45, 2.32, 13.73], [-1.49, 3.23, 13.82], [-1.5, 1.4, 13.85], [-0.67, -0.0, 15.33], [-2.64, 3.73, 15.23], [-2.62, 0.89, 15.29], [-3.52, 2.33, 16.49], [-1.58, 3.14, 16.55], [-1.59, 1.33, 16.81], [-0.58, 4.65, 6.83], [-2.55, -0.84, 6.77], [-2.55, 5.49, 6.77], [-3.38, 6.97, 8.02], [-1.42, 7.87, 8.06], [-1.42, 6.07, 8.06], [-0.59, 4.65, 9.58], [-2.54, -0.91, 9.52], [-2.54, 5.55, 9.51], [-3.42, 6.97, 10.94], [-1.46, 7.88, 10.95], [-1.46, 6.05, 10.95], [-0.61, 4.65, 12.42], [-2.58, -0.92, 12.39], [-2.58, 5.56, 12.39], [-3.45, 6.97, 13.76], [-1.49, 7.88, 13.85], [-1.5, 6.05, 13.84], [-0.65, 4.63, 15.33], [-2.63, -0.92, 15.29], [-2.63, 5.54, 15.26], [-3.56, 6.92, 16.56], [-1.6, 7.82, 16.72], [-1.53, 6.07, 16.62], [-4.62, 4.65, 6.83], [-6.59, -0.84, 6.77], [-6.59, 5.49, 6.77], [-7.42, -2.32, 8.02], [-5.46, -1.42, 8.06], [-5.46, 6.07, 8.06], [-4.63, 4.65, 9.58], [-6.58, -0.91, 9.52], [-6.58, -3.74, 9.51], [-7.46, -2.32, 10.94], [-5.5, -1.41, 10.95], [-5.5, 6.05, 10.95], [-4.65, 4.65, 12.42], [-6.61, -0.92, 12.4], [-6.62, -3.72, 12.39], [-7.5, -2.33, 13.8], [-5.54, -1.41, 13.86], [-5.54, 6.06, 13.84], [-4.71, 4.65, 15.32], [-6.64, -0.92, 15.31], [-6.69, -3.73, 15.31], [-7.58, -2.26, 16.65], [-5.55, -1.37, 16.82], [-5.57, -3.17, 16.58], [-4.62, 0.0, 6.83], [-6.59, 3.81, 6.77], [-6.59, 0.85, 6.77], [-7.42, 2.33, 8.02], [-5.46, 3.22, 8.06], [-5.46, 1.43, 8.06], [-4.63, 0.0, 9.58], [-6.58, 3.74, 9.52], [-6.58, 0.91, 9.51], [-7.46, 2.32, 10.94], [-5.5, 3.24, 10.95], [-5.5, 1.41, 10.95], [-4.65, -0.0, 12.43], [-6.62, 3.73, 12.38], [-6.61, 0.91, 12.39], [-7.49, 2.32, 13.75], [-5.53, 3.22, 13.82], [-5.54, 1.4, 13.86], [-4.69, -0.01, 15.35], [-6.7, 3.76, 15.23], [-6.64, 0.9, 15.31], [-7.6, 2.34, 16.53], [-5.6, 3.12, 16.45], [-5.59, 1.43, 16.85], [-1.11, 4.71, 29.06], [-2.66, 6.03, 28.07], [-3.05, 4.03, 27.31], [-2.66, 6.03, 25.88], [-3.04, 4.03, 25.04], [-1.12, 4.69, 24.23], [-3.02, 4.03, 22.82], [-1.08, 4.67, 22.09], [-2.61, 5.97, 21.29], [-1.14, 4.61, 19.8], [-2.61, 6.11, 19.1], [-3.04, 4.09, 18.96], [-3.42, 2.05, 29.06], [-4.96, 3.37, 28.07], [-5.35, 1.38, 27.31], [-4.97, 3.37, 25.88], [-5.35, 1.38, 25.04], [-3.43, 2.04, 24.23], [-5.37, 1.37, 22.8], [-3.44, 2.02, 22.07], [-4.96, 3.36, 21.21], [-3.52, 1.87, 19.8], [-4.95, 3.36, 18.92], [-5.52, 1.16, 18.12], [0.04, 1.39, 29.06], [-1.5, 2.71, 28.07], [-1.89, 0.72, 27.31], [-1.51, 2.71, 25.88], [-1.89, 0.71, 25.04], [0.03, 1.38, 24.23], [-1.9, 0.7, 22.81], [0.03, 1.36, 22.06], [-1.53, 2.69, 21.27], [0.07, 1.36, 19.85], [-1.6, 2.65, 19.1], [-1.75, 0.76, 18.02], [-5.73, -0.6, 29.06], [-7.27, 0.72, 28.07], [-7.66, -1.27, 27.31], [-7.27, 0.72, 25.88], [-7.66, -1.28, 25.04], [-5.74, -0.61, 24.23], [-7.63, -1.29, 22.83], [-5.72, -0.6, 22.0], [-7.27, 0.7, 21.13], [-5.72, -0.42, 19.71], [-7.41, 0.57, 18.82], [-7.72, -1.6, 18.3], [-2.27, -1.26, 29.06], [-3.81, 0.05, 28.07], [-4.2, -1.94, 27.31], [-3.81, 0.05, 25.88], [-4.2, -1.94, 25.04], [-2.28, -1.28, 24.23], [-4.19, -1.92, 22.84], [-2.31, -1.24, 21.96], [-3.83, 0.1, 21.21], [-2.23, -1.0, 19.7], [-3.78, 0.03, 18.49], [-4.14, -1.94, 20.32], [-6.88, 2.72, 29.06], [-0.35, 8.68, 28.07], [-0.74, 6.69, 27.31], [-0.35, 8.68, 25.88], [-0.74, 6.69, 25.04], [-6.89, 2.7, 24.23], [-0.76, 6.71, 22.8], [-6.9, 2.69, 22.02], [-0.33, 8.69, 21.15], [-6.77, 2.59, 19.76], [-0.24, 8.71, 18.85], [-0.67, 6.72, 19.82], [-4.58, 5.37, 29.06], [-6.12, -2.6, 28.07], [-6.51, 4.7, 27.31], [-6.12, -2.6, 25.88], [-6.51, 4.7, 25.04], [-4.58, 5.36, 24.23], [-6.5, 4.68, 22.81], [-4.56, 5.36, 22.08], [-6.14, -2.63, 21.31], [-4.55, 5.28, 19.85], [-6.0, -2.56, 19.15], [-6.39, 4.78, 18.58]], "largest_force_eV_per_A": 0.051}, "notes_on_the_results": {"warnings": ["The joined cell has rearranged, moving an atom of H in DyH₂ by 2.1 Å, and another search could end elsewhere."]}, "run_times": ["structure search with the learned potential PET-MAD and D3 (180 atoms): 252 s on 16 vCPUs (AMD EPYC).", "r²SCAN+rVV10 relaxation of a slab in our DFT code, 3 runs (84 to 180 atoms): 44 to 281 s each on 16 vCPUs (AMD EPYC, Intel Xeon).", "r²SCAN+rVV10 single point of a slab in our DFT code, 3 runs (84 to 180 atoms): 54 to 241 s each on 16 vCPUs (AMD EPYC, Intel Xeon)."]}